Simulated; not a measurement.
{"formula": "HfOSe", "space_group": "P2_13", "property": "band gap under pressure", "method": {"name": "r²SCAN, from cells of slightly less and more volume with the shape and atoms relaxed, at 0 K", "program": "dft", "known_error": "In our tests of r²SCAN on nine mostly stiff crystals without moments, the gap's dE/d ln V was on average 1.0 eV from the measured one and its dE/dP 7 meV per GPa, though a soft crystal's error per GPa can be many times that."}, "notes": ["The slopes leave out spin–orbit coupling, which can change them.", "The remaining notes are on the crystal's structure and ground state.", "The gap in r²SCAN is typically 20 to 30% too narrow, by our tests.", "With spin–orbit coupling a gap in r²SCAN is usually too narrow, so it needn't be nearer the real one than the gap without."], "caution": "Some of these results are doubtful; see the notes after them.", "values": {"gap_slope_with_pressure_meV_per_GPa": -9.7, "gap_slope_with_log_volume_eV": 1.36, "least_direct_gap_slope_with_log_volume_eV": 0.52, "hydrostatic_bulk_modulus_GPa": 141}, "structure": {"cell": {"a": 5.806}, "sites": [["Hf", "4a", 0.3269, 0.3269, 0.3269], ["O", "4a", 0.9002, 0.9002, 0.9002], ["Se", "4a", 0.5902, 0.5902, 0.5902]], "relaxed_in": "r²SCAN", "starting_structure": "a calculated one from the Alexandria database"}, "ground_state": {"method": "r²SCAN", "program": "dft", "energy_above_hull_meV_per_atom": 65, "band_gap_eV": 2.8, "band_gap_with_spin_orbit_eV": 2.6, "magnetic_order": "none"}, "notes_on_the_results": {"notes": ["With 2% less and more volume (steps of 0.02 in ln V), and the shape and atoms relaxed, the pressure changes by +2.94 and −2.69 GPa, which is a bulk modulus of 141 GPa.", "The r²SCAN gap changes by −28 meV when squeezed and by +26 meV when stretched, so dE/d ln V is 1.36 eV and dE/dP is −9.7 meV per GPa.", "The least direct gap changes by −12 meV when squeezed and by +9 meV when stretched, so its dE/d ln V is 0.52 eV and its dE/dP is −3.7 meV per GPa.", "A slope of under 1 eV in the volume is within the method's error, so even its sign is unsure."]}, "run_times": {"this_property": ["r²SCAN relaxation in a fixed cell, 3 runs (12 atoms, 250 k-points): from 11 s (3 steps) to 14 s (4 steps) on 16 vCPUs (AMD EPYC), summing to 38 s.", "r²SCAN single point with band energies, 3 runs (12 atoms, 54 k-points, bands at 33 k-points): 16 s each on 4 vCPUs (AMD EPYC), summing to 48 s.", "Together these used 13 vCPU-minutes."]}}